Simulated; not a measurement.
{"step": "SiH3I* → SiH2I* + H*", "face": "C49-TiSi₂(021)", "about": "Part of a network of reactions for the thermal atomic layer deposition of TiSi2 on itself. The slab was cut from the crystal at rev-vdW-DF2's lattice (a = 3.537, b = 13.585, c = 3.572 Å), and is 8.6 Å thick, with its lowest 56% of atoms held and Si outermost. In rev-vdW-DF2 it had the lowest surface energy, by only 0.1%, of 34 endings of 9 low-index faces that aren't polar, each in its smallest cell, at chemical potentials midway between those of the film's equilibria with its two neighbouring solids. In rev-vdW-DF2's tests of this slab with Cl, CO and an adatom, a finer k-mesh than the energies' moved an energy of adsorption by up to 0.010 eV (0.7%), a wider cell (where the site was the same) by 0.01 eV (0.8%), and more held layers by 0.04 eV (3.3%), where the percentages are of those energies' mean size. By rev-vdW-DF2's static energies this ending would take up more Si even at the film's Si-poor limit, so a lone fragment here binds to a face that would probably be partly covered. The solid TiSi2 of a cycle's reactions is the usual form, against which this one's static energy is -0.015 eV an atom in rev-vdW-DF2. The film is taken to be this form of the crystal, though it may grow in another, or be amorphous.", "method": "Plane-wave PAW DFT in our DFT code. rev-vdW-DF2 made the structures and vibrations, from starts that learned potentials proposed, and r²SCAN+rVV10, optB88-vdW and RPBE are single points on those structures. optB88-vdW is close kin to rev-vdW-DF2, so their agreement shows little, and RPBE has no dispersion, so it binds large fragments too weakly. A star marks what is adsorbed. Each fragment is alone in its cell on a clean face, where a film that grows is crowded and rough. Energies are electronic, with no zero-point energy unless they say so. The slab is Ti30Si60, with its lowest 50 atoms held, in a cell of 1.36 nm² by 25 Å, with a dipole correction. Its k-mesh is 2×2 shifted for structures and 3×3 for energies, which are extrapolated from a Gaussian smearing of 0.2 eV. Each energy had a search for lower electronic states. rev-vdW-DF2's also tested for a magnet, and the other methods have spin only where it found one. Wavenumbers are with the slab held still, so by the reduced mass the stretch of a bond to one of its atoms is too low, by up to about half where that atom is much the lighter. Reactants and products are each at their lowest found, and apart, from runs that aren't among those timed here. For a metal complex that any cycle doses, a whole silane, H2, O2, O3 and N2O, that is only among the forms in which it lands from the gas. Free molecules and solids were relaxed in rev-vdW-DF2 too, in cells and meshes of their own, and each method has one cutoff for them and the slab. Atoms count as bonded within 1.22 times the sum of their covalent radii plus 0.1 Å, and hollows of different stacking aren't told apart.", "search": "The learned potential PET-MAD began 18 scans and 40 guesses with the bonds half made, and refined the lowest, which it also tried at 24 other places. Another learned potential climbed from 32 copies of the lowest tops. DFT tried 1 of the lowest paths, and a lower one may exist. Moves between sites and conformers are taken to be faster than the step. One calculator jumped between all these structures, which is the likely cause of any warning on its trajectory's energy.", "known_errors": ["Against 15 barriers of small molecules on Ru, Rh, Ir and NiAl, derived from measurements (three are those of functionals that match molecular beams, one of them RPBE), the mean absolute error was 0.41 eV (46% of the mean size) in rev-vdW-DF2, 0.50 (55%) in r²SCAN+rVV10, 0.35 (39%) in optB88-vdW and 0.16 (18%) in RPBE. On average rev-vdW-DF2 put the 7 from the gas 0.56 eV (77%) too low, the 5 splittings on the surface 0.29 eV (31%) too low and the 3 recombinations 0.28 eV (22%) too high. In rev-vdW-DF2, 29 differences between them of over 0.2 eV (0.87 on average) were 58% off, and 86% had the right sign. So rev-vdW-DF2 missed our pass mark (0.2 eV and 25%, with differences under 50% off and 85% right in sign). RPBE met it. Trends between faces are barely tested. No measured case had a halogen, a precursor or a large ligand, or was on Mo or a silicide.", "A random 162 steps were searched again on PET-MAD alone, about three times as hard and from another seed. In rev-vdW-DF2 its top was over 0.1 eV lower (about 14% of a typical barrier) in 24, and that much higher in 11. Only 10 of the lower ones were converged saddles that lead to the products, and those were at most 0.5 eV lower.", "As a test of the program alone, VASP made r²SCAN+rVV10 single points on the same structures for 1099 steps of smaller fragments without spin. Its barriers differed from our DFT code's by a mean 0.004 eV (0.6% of their mean size), and by at most 0.03."], "outcome": "The top is a saddle that was converged on DFT's forces, with a negative curvature along its mode. DFT relaxations from its two sides gave the structures before and after it. Those could stop at 0.05 eV/Å, so either may be a shelf and no true minimum.", "top_above_the_reactants_eV": {"rev-vdW-DF2": 0.0, "r²SCAN+rVV10": 0.0, "optB88-vdW": 0.03, "RPBE": 0.03, "range": "0.03 eV, of values near zero (0.03 eV without RPBE)"}, "top_above_the_free_molecule_eV": {"rev-vdW-DF2": -0.39, "r²SCAN+rVV10": -0.37, "optB88-vdW": -0.35, "RPBE": 0.39, "range": "0.78 eV, 208% of their mean size (0.04 eV without RPBE)", "signs": "differ, but only by RPBE's"}, "reaction_energy_eV": {"rev-vdW-DF2": -1.12, "r²SCAN+rVV10": -1.31, "optB88-vdW": -1.08, "RPBE": -1.04, "range": "0.27 eV, 24% of their mean size (0.23 eV without RPBE)", "signs": "agree"}, "rates": {"about": "By transition-state theory, at kT/h over the highest in free energy of the top and the two sides, with no tunnelling, diffusion or count of equivalent paths. Where two fragments meet, a constant is per site, and is to be multiplied by both coverages. The adsorbate's atoms vibrate harmonically on a rigid slab, with imaginary modes and those under 50 cm⁻¹ raised to that, which understates the entropy of what is loosely bound.", "°C": [200, 300, 400], "forward": {"rev-vdW-DF2_zero_point_change_to_the_top_eV": -0.02, "rev-vdW-DF2_prefactor_over_the_top_at_300_°C_per_s": "1.4e+12", "log10_rate_constant_per_s": {"rev-vdW-DF2": [12.4, 12.3, 12.3], "r²SCAN+rVV10": [12.4, 12.3, 12.3], "optB88-vdW": [12.1, 12.1, 12.1], "RPBE": [12.0, 12.1, 12.1], "range": [0.4, 0.2, 0.2], "range_without_RPBE": [0.3, 0.2, 0.2]}}, "backward": {"rev-vdW-DF2_zero_point_change_to_the_top_eV": 0.0, "rev-vdW-DF2_prefactor_over_the_top_at_300_°C_per_s": "5.4e+12", "log10_rate_constant_per_s": {"rev-vdW-DF2": [0.8, 2.9, 4.4], "r²SCAN+rVV10": [-1.2, 1.2, 2.9], "optB88-vdW": [0.9, 3.0, 4.5], "RPBE": [1.3, 3.3, 4.8], "range": [2.5, 2.1, 1.9], "range_without_RPBE": [2.1, 1.8, 1.6]}}, "from_the_gas": {"about": "Of an ideal gas that is trapped at every collision, and then either leaves or takes this step, on 15 sites a nm².", "collisions_per_site_and_s_at_10_Pa": [6400.0, 5800.0, 5400.0], "log10_chance_per_collision": {"rev-vdW-DF2": [-0.4, -0.9, -1.2], "r²SCAN+rVV10": [-0.6, -1.1, -1.4], "optB88-vdW": [-0.7, -1.2, -1.5], "RPBE": [-8.6, -7.7, -7.1], "range": [8.2, 6.8, 5.9], "range_without_RPBE": [0.3, 0.3, 0.3]}}}, "in_rev-vdW-DF2": {"apart": {"SiH3I*": "Si to 1 Ti; H to 1 Ti", "H*": "H to 1 Si", "SiH2I*": "Si to 1 Si and 1 Ti; H to 1 Ti"}, "along_the_path": {"before": {"eV_against_the_top_on_the_structures_mesh": 0.0, "parting_Si1–H4_Å": 1.57, "bonded": "Si to 1 Ti; H to 1 Ti"}, "top": {"eV_against_the_top_on_the_structures_mesh": 0.0, "parting_Si1–H4_Å": 1.62, "bonded": "Si to 1 Ti; H to 1 Ti"}, "after": {"eV_against_the_top_on_the_structures_mesh": -0.74, "parting_Si1–H4_Å": 3.03, "bonded": "Si to 2 Si and 1 Ti; H to 1 Si and 2 Ti; I to 2 Si and 1 Ti"}}, "at_the_top": {"bonds_to_the_slab_Å": {"Si1–Ti(s)": [2.84], "H4–Ti(s)": [1.86]}, "own_bonds_Å": {"Si1–H2": 1.5, "Si1–H3": 1.49, "Si1–H4": 1.62, "Si1–I5": 2.51}, "bader_charge_e": -0.25, "bader_charges_e": {"Si1": 2.15, "H2": -0.63, "H3": -0.63, "H4": -0.64, "I5": -0.51}, "work_function_eV": {"clean": 4.95, "with_it": 5.05}, "d_band_centre_of_the_bonded_atoms_when_clean_eV": 1.01, "largest_move_of_a_slab_atom_Å": 0.13, "wavenumbers_cm-1": "5i 19 34 100 132 283 445 558 596 690 866 1046 1519 2085 2103", "structure_Å": "Si1 0.00 0.00 1.75; H2 0.61 1.03 2.65; H3 -1.46 0.27 1.63; H4 1.30 -0.20 0.80; I5 0.20 -2.15 3.04; Ti(s) 0.80 0.03 -0.98"}}, "notes": ["SiH3I* is taken as it lands from the gas, with no full bond from its Si to the slab. A form with one may be much lower, and may be the one in which it lands on another face.", "Past the top further bonds part, to give SiH2* + H* + I*, so the path doesn't end at the equation's products, and any backward rate follows only from detailed balance.", "In RPBE the reactant lies above the free molecule at this structure, so that method's rates here mean little."], "doubts": ["Some of these results are doubtful; see the notes after them."], "notes_on_the_results": {"doubts": ["On PET-MAD the molecule broke as it landed in 5 of 40 tries, so it probably also has a faster way to split than this one."]}, "run_times": ["a search for a fragment's poses with the learned potential PET-MAD (95 atoms): 174 s on 16 vCPUs (AMD EPYC).", "a search for a step's saddles with the learned potential PET-MAD (95 atoms): 2,798 s on 16 vCPUs (Intel Xeon).", "rev-vdW-DF2 search for a saddle and its ends in our DFT code, with the learned potential PET-MAD choosing the steps, 2 runs (95 atoms): 216 to 339 s each on 16 vCPUs (AMD EPYC, Intel Xeon).", "rev-vdW-DF2 relaxation of a slab in our DFT code (90 atoms): 52 s on 16 vCPUs (Intel Xeon).", "rev-vdW-DF2 single point on a slab in our DFT code, with a search for lower electronic states, 3 runs (90 to 95 atoms): 31 to 543 s each on 16 vCPUs (AMD EPYC, Intel Xeon).", "r²SCAN+rVV10 single point on a slab in our DFT code, with a search for lower electronic states, 2 runs (90 to 95 atoms): 119 to 747 s each on 16 vCPUs (AMD EPYC, Intel Xeon).", "optB88-vdW single point on a slab in our DFT code, with a search for lower electronic states, 2 runs (90 to 95 atoms): 33 to 99 s each on 16 vCPUs (AMD EPYC, Intel Xeon).", "RPBE single point on a slab in our DFT code, with a search for lower electronic states, 2 runs (90 to 95 atoms): 39 to 44 s each on 16 vCPUs (AMD EPYC).", "searches for saddles and their ends with a learned potential, and not DFT (95 atoms): 21 s on one shared H100.", "rev-vdW-DF2 force constants of an adsorbate by finite differences in our DFT code (95 atoms): 1,109 s on 16 vCPUs (Intel Xeon)."]}